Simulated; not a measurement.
{"material": "amorphous As₃₀Ge₂₀Te₃₉S₁₁", "family": "selector and phase-change alloys", "design": {"base": "Te", "second": "S", "second_percent": 11, "third": "As", "third_percent": 30, "fourth": "Ge", "fourth_percent": 20}, "nominal_atomic_percent": {"As": 30.0, "Ge": 20.0, "S": 11.0, "Te": 39.0}, "method": "One cell of this glass, which learned potentials quenched from the melt and DFT then relaxed. One cell's values scatter about the glass's. The melts were cooled under a load, which was chosen to bring six trial glasses near their measured densities. So fast a quench leaves more disorder than a real glass has, and the composition may really crystallise or unmix. VASP then calculated the cells in r²SCAN+rVV10 at one k-point, without spin. A cell counts as relaxed if no force is over 0.15 eV/Å. A learned potential proposes how the ions follow a strain or a field, and directions in which it slides are pinned. That can leave one cell's modulus a fifth too high. The moduli are Voigt's averages, an upper bound. Neighbours are counted within 0.4 Å of the sum of their covalent radii but not across four-membered rings, and their means are over the atoms. The mean bond length averages each kind of bond's median. The formation energy is from the elements' crystals and molecules, whose runs had their own cutoff and k-meshes, with no correction. The electrons' responses are plain r²SCAN's. The spectrum is of independent electrons on a finer mesh, with the empty bands raised by HSE06's shift. Tauc's line is fitted where α is 100,000 to 400,000 per cm. The index is at 1550 nm, from that spectrum alone. The index leaves out the defects' absorption, below the Tauc gap or under 0.25 eV in r²SCAN. A nearly gapless cell's index can be a fifth from the others'.", "check_against_measurements": {"summary": "Against measurements on chalcogenide films and glasses, this method's mean error, and its root-mean-square error in a change, were: density 3% low and 4% (32 cases, and 1 with no value); Young's modulus 14% low and 20% (32 cases); index 7% high and 11% (18 cases); dielectric constant κ 4% high and 24% (8 cases, and 2 with no value); Tauc gap 22% low and 29% (27 cases). Over amorphous materials of all sorts, they were 1% high and 2% for 50 bond lengths, and 1% high and 13% for 53 coordination numbers. Between like materials the Tauc gap did no better than predicting no change. There were too few cases to judge dielectric constant κ. No formation energy or thermal conductivity was compared.", "properties": {"density": {"bar": "met", "least_change_taken_as_resolved": "10%"}, "Young's modulus": {"bar": "missed, with an error in a change of 20%, against a bar of 13% and 44% for predicting no change", "least_change_taken_as_resolved": "22%"}, "refractive index": {"bar": "missed, with an error in a change of 11%, against a bar of 3.5% and 22% for predicting no change", "least_change_taken_as_resolved": "13%"}, "mean bond length": {"bar": "missed, with an error in a change of 2.7% among films, against a bar of 2% and 22% for predicting no change", "least_change_taken_as_resolved": "4%"}, "mean coordination number": {"bar": "missed, with an error in a change of 13% (15% among films), against a bar of 10% and 69% for predicting no change", "least_change_taken_as_resolved": "17%"}}, "failed": {"Tauc gap, between like materials": "an error in a change of 29%, against a bar of 9% and 24% for predicting no change"}}, "atoms_in_the_cell": {"As": 30, "Ge": 20, "S": 11, "Te": 39}, "density_g_per_cm3": 4.792, "youngs_modulus_gpa": 19.012, "mean_coordination": 2.7, "mean_bond_length_angstrom": 2.537, "formation_energy_ev_per_atom": 0.038, "bulk_modulus_gpa": 14.884, "shear_modulus_gpa": 7.385, "failures": [], "structure_from_the_learned_potential": {"cubic_cell_side_angstrom": 14.47, "positions_angstrom": {"As": [[4.321, 13.025, 8.258], [12.791, 0.203, 4.097], [8.23, 13.714, 1.156], [5.872, 11.296, 9.005], [5.838, 0.071, 6.944], [9.062, 2.163, 9.712], [1.55, 11.142, 10.231], [2.331, 4.693, 14.084], [12.242, 4.433, 10.834], [7.839, 6.231, 13.403], [13.916, 9.334, 1.712], [3.039, 11.785, 6.551], [11.714, 2.726, 7.008], [6.936, 8.151, 0.213], [3.874, 11.869, 4.161], [4.864, 5.86, 2.194], [0.372, 4.714, 1.13], [13.391, 6.589, 3.897], [7.964, 9.166, 10.038], [6.048, 5.475, 9.674], [2.045, 0.906, 2.672], [12.779, 7.123, 1.55], [9.44, 5.892, 9.111], [1.644, 11.858, 3.048], [9.339, 3.344, 7.602], [9.547, 11.732, 6.834], [9.767, 4.223, 10.955], [7.968, 5.021, 1.14], [7.11, 6.965, 2.418], [14.148, 8.941, 4.165]], "Ge": [[0.249, 2.429, 1.998], [14.207, 1.704, 13.031], [7.897, 11.278, 1.02], [3.034, 5.854, 7.759], [4.382, 9.379, 6.591], [12.659, 2.578, 9.302], [1.183, 8.374, 13.003], [8.2, 10.756, 11.947], [13.869, 10.932, 11.435], [6.599, 2.243, 10.148], [10.658, 1.992, 2.447], [13.965, 13.044, 7.951], [10.249, 4.404, 0.405], [11.767, 9.538, 4.159], [9.524, 12.022, 4.375], [13.952, 14.225, 11.583], [7.196, 13.177, 9.882], [5.513, 11.152, 0.276], [0.71, 13.871, 4.158], [12.884, 9.734, 7.769]], "S": [[13.476, 12.521, 12.961], [7.822, 14.295, 8.013], [6.213, 4.028, 11.453], [3.821, 5.02, 9.687], [9.098, 12.515, 10.819], [12.78, 3.447, 12.819], [11.615, 11.704, 3.599], [11.729, 4.167, 2.002], [14.038, 11.18, 6.53], [13.547, 8.986, 12.463], [6.111, 11.331, 12.45]], "Te": [[8.592, 14.31, 3.688], [10.536, 6.528, 13.447], [10.266, 8.005, 10.447], [9.354, 2.04, 14.432], [9.531, 3.953, 4.002], [1.126, 5.944, 12.101], [10.499, 8.067, 2.436], [6.986, 10.974, 6.637], [1.049, 4.308, 7.034], [1.685, 14.237, 6.526], [5.845, 3.395, 1.946], [5.6, 13.787, 1.069], [4.8, 6.714, 14.126], [9.783, 10.277, 13.934], [0.818, 2.551, 9.185], [3.855, 9.239, 4.005], [4.924, 2.266, 8.118], [2.284, 13.351, 0.975], [3.975, 2.066, 3.889], [2.415, 8.333, 8.12], [2.288, 2.223, 13.174], [1.794, 8.379, 1.057], [13.182, 0.783, 0.774], [4.681, 5.477, 5.793], [11.897, 14.412, 6.6], [2.879, 10.187, 12.253], [7.932, 10.204, 3.419], [5.861, 7.828, 10.926], [6.037, 0.206, 11.638], [11.952, 11.192, 9.719], [6.325, 7.505, 6.66], [11.431, 5.798, 7.304], [11.762, 0.346, 10.321], [7.66, 2.822, 5.674], [13.809, 2.624, 4.4], [13.843, 7.282, 7.837], [10.514, 9.265, 6.545], [1.313, 5.544, 3.476], [1.819, 13.756, 10.552]]}}, "structure_relaxed_by_dft": {"cubic_cell_side_angstrom": 14.627, "positions_angstrom": {"As": [[4.356, 13.153, 8.299], [13.032, 0.29, 4.169], [8.292, 13.887, 1.111], [5.924, 11.398, 9.0], [5.867, 0.052, 6.957], [9.197, 2.1, 9.821], [1.479, 11.249, 10.266], [2.269, 4.781, 14.363], [12.438, 4.311, 10.921], [8.044, 6.141, 13.562], [14.291, 9.526, 1.648], [3.105, 11.855, 6.599], [11.931, 2.486, 7.123], [6.895, 8.202, 14.397], [3.937, 12.083, 4.219], [4.864, 6.003, 1.963], [0.27, 4.741, 1.218], [13.565, 6.8, 3.913], [8.035, 9.225, 10.075], [6.103, 5.476, 9.665], [2.071, 0.918, 2.709], [13.086, 7.337, 1.537], [9.516, 5.892, 9.427], [1.688, 11.976, 3.11], [9.611, 3.287, 7.735], [9.546, 11.892, 6.832], [9.955, 4.139, 11.157], [8.143, 5.445, 1.369], [6.888, 7.429, 2.221], [14.429, 9.162, 4.129]], "Ge": [[0.214, 2.442, 2.098], [14.329, 1.692, 13.308], [7.939, 11.447, 0.97], [2.997, 5.893, 7.887], [4.491, 9.383, 6.533], [12.848, 2.385, 9.448], [1.254, 8.375, 13.08], [8.174, 10.862, 11.988], [14.019, 10.989, 11.582], [6.716, 2.236, 10.163], [10.819, 2.239, 2.842], [14.135, 13.164, 8.134], [10.441, 4.632, 0.737], [12.026, 9.82, 4.1], [9.624, 12.253, 4.358], [14.15, 14.315, 11.897], [7.248, 13.285, 9.88], [5.532, 11.201, 0.2], [0.756, 14.008, 4.214], [12.873, 9.912, 7.853]], "S": [[13.642, 12.533, 13.165], [7.87, 14.442, 8.027], [6.353, 4.042, 11.446], [3.861, 5.113, 9.81], [9.133, 12.582, 10.829], [12.73, 3.226, 12.941], [11.772, 12.017, 3.674], [11.939, 4.4, 2.325], [14.177, 11.306, 6.701], [13.764, 9.026, 12.62], [6.102, 11.462, 12.517]], "Te": [[8.623, 14.514, 3.658], [10.737, 6.477, 13.587], [10.286, 8.033, 10.721], [9.392, 2.319, 0.396], [9.687, 4.206, 4.321], [1.03, 5.89, 12.316], [10.786, 8.38, 2.31], [6.994, 11.101, 6.596], [0.713, 4.63, 7.619], [1.67, 14.242, 6.636], [6.208, 3.665, 1.868], [5.631, 13.821, 1.069], [4.835, 6.594, 13.977], [9.758, 10.376, 13.97], [0.847, 2.288, 9.152], [3.995, 9.454, 3.928], [5.007, 2.253, 8.16], [2.276, 13.477, 1.028], [4.081, 2.118, 3.652], [2.475, 8.417, 7.995], [2.24, 2.302, 13.48], [1.979, 8.44, 0.968], [13.175, 0.88, 0.894], [4.468, 5.447, 5.781], [12.045, 14.505, 6.625], [2.957, 10.092, 12.085], [8.169, 10.35, 3.351], [6.021, 7.81, 10.999], [6.146, 0.198, 11.662], [12.012, 11.234, 9.931], [6.258, 7.373, 6.587], [11.481, 5.907, 7.614], [11.999, 0.188, 10.509], [7.797, 2.979, 5.91], [14.14, 2.664, 4.586], [13.748, 7.481, 8.214], [10.622, 9.474, 6.433], [1.254, 5.541, 3.526], [1.857, 13.816, 10.831]]}}, "run_times": ["melt and quench on a learned NEP in LAMMPS, and an anneal on PET-MAD-S 1.6, 6 runs (100 atoms): 1,171 to 1,204 s each on 4 vCPUs (AMD EPYC).", "r²SCAN+rVV10 relaxation in VASP, 6 runs (100 atoms): 620 to 1,590 s each on 16 vCPUs (AMD EPYC, Intel Xeon).", "r²SCAN response to a field in VASP, with no result, 3 runs: 122 to 8,203 s each on 16 vCPUs (AMD EPYC, Intel Xeon).", "r²SCAN+rVV10 elastic constants in VASP, 6 runs (100 atoms): 888 to 1,666 s each on 16 vCPUs (AMD EPYC, Intel Xeon).", "HSE06 levels in VASP, 4 runs (100 atoms): 193 to 360 s each on 16 vCPUs (AMD EPYC, Intel Xeon).", "r²SCAN optical spectrum in VASP, 4 runs (100 atoms): 545 to 1,055 s each on 16 vCPUs (AMD EPYC, Intel Xeon).", "r²SCAN response to a field in VASP (100 atoms): 1,540 s on 16 vCPUs (Intel Xeon).", "r²SCAN+rVV10 force constants in VASP (100 atoms): 642 s on 16 vCPUs (Intel Xeon)."]}